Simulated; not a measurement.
{"formula": "Na2IrCuH6", "space_group": "P-3m1", "property": "electric field gradients and quadrupole couplings", "method": {"name": "r²SCAN", "program": "dft", "known_error": "These runs use's own PAW data, which differ from the ground state's."}, "notes": ["The gradients are for atoms at rest. Vzz is the tensor's principal value of largest size. A coupling is the size of eQVzz/h, for the isotope's tabulated quadrupole moment Q (Stone, IAEA, INDC(NDS)-0833, 2021).", "Spin–orbit coupling is left out, which can move the gradients at and beside Ir. In our tests it moved some heavy elements' by next to nothing, and Bi's in Bi₂Se₃ by over half.", "Our tests had no ²H.", "The remaining notes are on the crystal's structure and ground state.", "The gap in r²SCAN is typically 20 to 30% too narrow, by our tests."], "structure": {"cell": {"a": 5.141, "c": 4.952}, "sites": [["Na", "2d", "1/3", "2/3", 0.1765], ["Ir", "1a", 0, 0, 0], ["Cu", "1b", 0, 0, 0.5], ["H", "6i", 0.15, 0.85, 0.7938]], "relaxed_in": "r²SCAN", "starting_structure": "a calculated one from the Alexandria database"}, "values": {"sites": {"Na": {"Vzz_1e21_V_per_m2": 1.34, "asymmetry": 0.0, "isotope": "23Na", "quadrupole_coupling_size_MHz": 3.36, "highest_NQR_line_MHz": 1.68}, "Ir": {"Vzz_1e21_V_per_m2": 2.73, "asymmetry": 0.0, "Vzz_axis": "along c", "isotope": "191Ir", "quadrupole_coupling_size_MHz": 53.9, "highest_NQR_line_MHz": 26.9}, "Cu": {"Vzz_1e21_V_per_m2": -10.7, "asymmetry": 0.0, "isotope": "63Cu", "quadrupole_coupling_size_MHz": 57.0, "highest_NQR_line_MHz": 28.5}, "H": {"Vzz_1e21_V_per_m2": 1.07, "asymmetry": 0.12, "isotope": "2H", "quadrupole_coupling_size_MHz": 0.074, "highest_NQR_line_MHz": 0.058}}}, "ground_state": {"method": "r²SCAN", "program": "dft", "energy_above_hull_meV_per_atom": 38, "magnetic_order": "none"}, "notes_on_the_results": {"notes": ["By Löwdin's projections in the DFT code, Ir's d orbitals hold 8.17 electrons, and dxy + dx²−y² − (dxz + dyz)/2 − dz² is +0.18, with z along the axis of Vzz. These counts move charge from anions to cations, so they compare only between sites with like neighbours, and to about 0.03 electron. A positive imbalance makes Vzz more positive, but uneven p orbitals, which aren't counted, often outweigh it.", "The gradient at Ir is less sure than the known error says."]}, "run_times": {"this_property": ["r²SCAN single point with electric field gradients (10 atoms, 486 k-points): 11 s on 4 vCPUs (Intel Xeon).", "r²SCAN single point (10 atoms, 486 k-points): 13 s on 4 vCPUs (Intel Xeon).", "Together these used 96 vCPU-seconds."]}}